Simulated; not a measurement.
{"formula": "Nb7Pt", "space_group": "R-3m", "property": "relaxed structure and formation energy", "method": {"name": "r²SCAN", "program": "dft", "known_error": "On alloys and other crystals with few anions or none in our tests, it missed measured formation enthalpies by 0.05 eV per atom and volumes by 1.5% on average. Its competing phases and elements may have used any of our builds. Put on one zero, their energies agreed within 0.13 meV per atom in nine of ten, but about one magnetic run in fifty ended in another state."}, "notes": ["A learned potential took the relaxation's first steps, and DFT finished it. No distortion of lower symmetry was looked for, except any that an order of spins or orbitals brings, so the crystal may be unstable against one.", "The values with spin–orbit coupling rest on a further run, with no atom moved. All the others leave it out.", "The hull is built from a list of measured and predicted phases of these elements, in the same method. Most of those were relaxed by a learned potential and then loosely by DFT, which in a few left the potential's cell as it was.", "In our tests the cohesive energies of 22 transition metals missed by 0.4 eV per atom on average, and a compound carries its elements' errors in proportion.", "The states at the Fermi level are averaged over about 0.1 eV.", "A label such as Nb1 counts that element's sites, in the structure's order.", "The formation energy is relative to bcc Nb and fcc Pt."], "values": {"formation_energy_eV_per_atom": -0.223, "energy_above_hull_meV_per_atom": 29, "cohesive_energy_eV_per_atom": 6.56, "band_gap_eV": 0.0, "states_at_fermi_level_per_eV_per_atom": 0.58, "unenhanced_sommerfeld_coefficient_mJ_per_K2_per_mol_of_atoms": 1.38, "density_g_per_cm3": 10.0, "volume_Å3_per_atom": 17.54, "magnetic_order": "none", "formation_energy_with_spin_orbit_eV_per_atom": -0.224, "band_gap_with_spin_orbit_eV": 0.0, "states_at_fermi_level_with_spin_orbit_per_eV_per_atom": 0.58, "dimensions_of_bonding": 3, "is_polar": false, "nearest_neighbours_Å": {"Nb–Pt": 2.71, "Nb–Nb": 2.79}, "neighbours": {"Nb1": "1 Pt at 2.71 Å and 13 Nb (7 at 2.79 to 2.88 and 6 at 3.25 to 3.30 Å)", "Nb2": "11 Nb (7 at 2.80 to 2.88 and 4 at 3.27 to 3.28 Å) and 3 Pt (1 at 2.85, 1 at 3.25 and 1 at 3.30 Å)", "Nb3": "13 Nb (7 at 2.79 to 2.87 and 6 at 3.25 to 3.30 Å) and 1 Pt at 2.85 Å", "Pt": "13 Nb (7 at 2.71 to 2.85 and 6 at 3.25 to 3.30 Å) and 1 Pt at 2.97 Å"}, "lowest_mixture_of_other_formulas": [{"formula": "Nb13Pt3", "space_group": "Fm-3", "share_of_atoms": 0.667, "formation_energy_eV_per_atom": -0.37, "structure_is_from": "our own calculations"}, {"formula": "Nb", "share_of_atoms": 0.333}], "energy_above_that_mixture_meV_per_atom": 24}, "structure": {"cell": {"a": 9.325, "c": 11.181}, "sites": [["Nb", "6c", 0, 0, 0.1246], ["Nb", "18h", 0.1649, 0.8351, 0.4586], ["Nb", "18h", 0.165, 0.835, 0.958], ["Pt", "6c", 0, 0, 0.3672]], "relaxed_in": "r²SCAN", "before_relaxation": {"source": "a calculated one from the Alexandria database", "space_group": "R-3m", "cell": {"a": 9.354, "c": 11.277}, "sites": [["Nb", "6c", 0, 0, 0.1246], ["Nb", "18h", 0.1651, 0.8349, 0.4587], ["Nb", "18h", 0.165, 0.835, 0.958], ["Pt", "6c", 0, 0, 0.3677]]}}, "notes_on_the_results": {"notes": ["The crystal lies 29 meV per atom above another structure of this formula, one from our own calculations in space group F4_132. That structure has a formation energy of −0.252 eV per atom and 17.8 Å³ per atom, and is listed with 16 atoms in its primitive cell. On its own mesh of k-points, that structure's gap is zero in r²SCAN.", "The relaxed crystal is itself among the listed phases, one from Alexandria.", "No lower state came from starting with parallel spins."]}, "run_times": {"relaxation_and_ground_state": ["The learned potential PET-MAD, first guess at the structure, which DFT may not use (16 atoms): 16 s on 4 vCPUs (AMD EPYC).", "r²SCAN single point, 4 runs (16 atoms): from 18 s (128 k-points, light settings) to 36 s (128 k-points, spin-polarised, light settings) on 4 vCPUs (Intel Xeon), summing to 1.9 min.", "r²SCAN single point (16 atoms, 500 k-points): 8 s on 16 vCPUs (AMD EPYC).", "r²SCAN relaxation (16 atoms, 128 k-points, 6 steps): 6 s on 16 vCPUs (AMD EPYC).", "r²SCAN single point with band energies (16 atoms, 196 k-points, bands at 100 k-points): 8 s on 16 vCPUs (AMD EPYC).", "r²SCAN single point with density of states (16 atoms, 80 k-points, 640-point k-mesh for the density of states): 8 s on 16 vCPUs (AMD EPYC).", "r²SCAN+SOC single point with density of states (16 atoms, 80 k-points, 640-point k-mesh for the density of states): 56 s on 16 vCPUs (Intel Xeon).", "Together these used 32 vCPU-minutes."]}}